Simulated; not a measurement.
{"formula": "LaVSe3", "space_group": "Pnma", "property": "band gap and magnetic moments under pressure", "method": {"name": "r²SCAN, from cells of slightly less and more volume with the shape and atoms relaxed, at 0 K", "program": "dft", "known_error": "In our tests of r²SCAN on nine mostly stiff crystals without moments, the gap's dE/d ln V was on average 1.0 eV from the measured one and its dE/dP 7 meV per GPa, though a soft crystal's error per GPa can be many times that, and those tests say nothing of a magnet's slopes."}, "notes": ["The remaining notes are on the crystal's structure and ground state.", "r²SCAN can choose the wrong magnetic order, or give one to a crystal that really has none."], "caution": "Some of these results are doubtful; see the notes after them.", "structure": {"cell": {"a": 8.188, "b": 3.991, "c": 13.957}, "sites": [["La", "4c", 0.0847, 0.25, 0.1682], ["V", "4c", 0.361, 0.25, 0.9557], ["Se", "4c", 0.2022, 0.25, 0.7919], ["Se", "4c", 0.3336, 0.25, 0.5049], ["Se", "4c", 0.477, 0.25, 0.1149]], "relaxed_in": "r²SCAN", "starting_structure": "a calculated one from the Open Quantum Materials Database"}, "values": {"gap_slope_with_pressure_meV_per_GPa": 8.2, "gap_slope_with_log_volume_eV": -0.62, "least_direct_gap_slope_with_log_volume_eV": 0.09, "log_moment_slope_with_log_volume": 0.42, "hydrostatic_bulk_modulus_GPa": 75.9}, "ground_state": {"method": "r²SCAN", "program": "dft", "energy_above_hull_meV_per_atom": 11, "band_gap_eV": 0.15, "magnetic_order": "ferromagnetic", "kind_of_order_is_decided_in_this_method": false}, "notes_on_the_results": {"notes": ["With 1% less and more volume (steps of 0.01 in ln V), and the shape and atoms relaxed, in the same magnetic order, the pressure changes by +0.78 and −0.74 GPa, which is a bulk modulus of 75.9 GPa. Each 1% of volume changes a by 0.38%, b by 0.32% and c by 0.30%.", "The r²SCAN gap changes by +6 meV when squeezed and by −6 meV when stretched, so dE/d ln V is −0.62 eV and dE/dP is 8.2 meV per GPa.", "The least direct gap changes by −1 meV when squeezed and by +1 meV when stretched, so its dE/d ln V is 0.09 eV and its dE/dP is −1.2 meV per GPa.", "The integral of the spin density's size, which is 0.51 μB per atom, changes by −0.42% when squeezed and by +0.43% when stretched, so d ln m/d ln V is 0.42. The net moment doesn't change.", "A slope of under 1 eV in the volume is within the method's error, so even its sign is unsure.", "The remaining notes are on the crystal's structure and ground state.", "The magnetic order is undecided, since the lowest states are too close to rank with confidence.", "The gap depends on the order: in r²SCAN and on the same k-points, another state, with opposed spins and no net moment, has a gap that is 0.28 eV wider.", "Calculated moments can open a gap as narrow as this crystal's in one that is really a metal, as r²SCAN's do in TaSe₂, though a real gap may also be wider."]}, "run_times": {"this_property": ["r²SCAN relaxation in a fixed cell, 6 runs (20 atoms, 84 k-points, spin-polarised): from 25 s (1 step) to 66 s (5 steps) on 16 vCPUs (AMD EPYC), summing to 5.2 min.", "r²SCAN single point with band energies, 3 runs (20 atoms, 84 k-points, spin-polarised): from 44 s to 46 s (both of those: bands at 87 k-points) on 16 vCPUs (AMD EPYC), summing to 2.2 min.", "Together these used 2.0 vCPU-hours."]}}